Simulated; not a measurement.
{"formula": "C17H12Cl2N2O2S2", "space_group": "P-1", "property": "orbital make-up of the electronic states", "method": {"name": "r²SCAN+rVV10, with Löwdin's projections of the states", "program": "our DFT code", "known_error": "In our tests on 61 crystals, our DFT code and VASP agreed within 0.05 eV on a centre and 1 point on a share nine times in ten, but another choice of orbitals often changes a share by 10 to 60% of itself, and typically moves a centre by 0.1 eV, or by 0.3 for an early metal's d and 0.7 for a metal's p."}, "notes": ["Our DFT code projects the states on free atoms' orbitals, made orthogonal by Löwdin's method, and our own script averages over energy, so counts and shares are approximate.", "A shell's centre is the mean energy of the middle 80% of its filled states, over all its element's atoms, and its marks are the means around their 10% and 90% points. Its count includes its share of the bonds, so a formally empty shell has one too.", "What a shell has below the lowest energy that is counted, as in the 2s bands of N, O and F, is left out, so its count can be short.", "Energies are from the valence-band top, and states are counted down to −12 eV. A shell may have gaps between its marks, so its centre is a mean and needn't be a level. Weight in a distant band can pull a mark far out, and the centre too.", "The shares of the highest filled and the lowest empty state are means over any states that are degenerate with them. Those within 0.3 eV can differ, since a flatter band nearby can outweigh that state.", "The rest of the states lies in shells that aren't named, such as most elements' outer s, or in no orbital, as between the atoms.", "The remaining notes are on the crystal's structure and ground state.", "In a crystal of molecules, the gap in r²SCAN+rVV10 was typically 35 to 45% narrower than by G₀W₀ in our tests."], "structure": {"cell": {"a": 8.907, "b": 9.792, "c": 10.924, "alpha": 103.48, "beta": 111.48, "gamma": 99.26}, "sites": [["C", "2i", 0.0169, 0.2223, 0.1054], ["C", "2i", 0.0253, 0.6034, 0.7257], ["C", "2i", 0.0635, 0.3633, 0.195], ["C", "2i", 0.1153, 0.8834, 0.9052], ["C", "2i", 0.1561, 0.7071, 0.7323], ["C", "2i", 0.1773, 0.9472, 0.4213], ["C", "2i", 0.2021, 0.8493, 0.8232], ["C", "2i", 0.2209, 0.1087, 0.4395], ["C", "2i", 0.2819, 0.4452, 0.9574], ["C", "2i", 0.3065, 0.1962, 0.8824], ["C", "2i", 0.3227, 0.5781, 0.0579], ["C", "2i", 0.3452, 0.3323, 0.9947], ["C", "2i", 0.3402, 0.9604, 0.8334], ["C", "2i", 0.3623, 0.9841, 0.2862], ["C", "2i", 0.4268, 0.5996, 0.1955], ["C", "2i", 0.4462, 0.3506, 0.133], ["C", "2i", 0.4866, 0.4852, 0.2312], ["H", "2i", 0.0827, 0.1963, 0.041], ["H", "2i", 0.0488, 0.907, 0.4075], ["H", "2i", 0.1191, 0.1378, 0.367], ["H", "2i", 0.1646, 0.4469, 0.2021], ["H", "2i", 0.1536, 0.9913, 0.9789], ["H", "2i", 0.2044, 0.4273, 0.8493], ["H", "2i", 0.2226, 0.6791, 0.669], ["H", "2i", 0.2508, 0.1734, 0.5453], ["H", "2i", 0.2643, 0.9214, 0.5075], ["H", "2i", 0.2775, 0.668, 0.0303], ["H", "2i", 0.4606, 0.7042, 0.2735], ["H", "2i", 0.4928, 0.2627, 0.1635], ["O", "2i", 0.2217, 0.1729, 0.7606], ["O", "2i", 0.3779, 0.0954, 0.931], ["N", "2i", 0.4271, 0.9344, 0.764], ["N", "2i", 0.4464, 0.9495, 0.214], ["S", "2i", 0.1894, 0.8519, 0.263], ["S", "2i", 0.4059, 0.1553, 0.4063], ["Cl", "2i", 0.0285, 0.5752, 0.381], ["Cl", "2i", 0.3836, 0.488, 0.5973]], "relaxed_in": "r²SCAN+rVV10", "starting_structure": "a measured one from the Crystallography Open Database"}, "values": {"filled_shells": {"C 2p": {"electrons_per_atom": 2.7, "centre_eV": -5.18, "lower_mark_eV": -9.5, "upper_mark_eV": -1.5}, "H 1s": {"electrons_per_atom": 0.7, "centre_eV": -5.91, "lower_mark_eV": -9.9, "upper_mark_eV": -3.4}, "O 2p": {"electrons_per_atom": 4.3, "centre_eV": -4.5, "lower_mark_eV": -8.3, "upper_mark_eV": -1.8}, "N 2p": {"electrons_per_atom": 3.3, "centre_eV": -3.92, "lower_mark_eV": -8.8, "upper_mark_eV": -0.3}, "S 3p": {"electrons_per_atom": 3.9, "centre_eV": -2.8, "lower_mark_eV": -7.1, "upper_mark_eV": -0.3}, "Cl 3p": {"electrons_per_atom": 5.1, "centre_eV": -3.32, "lower_mark_eV": -6.6, "upper_mark_eV": -1.3}}, "shares_within_0.3_eV_of_the_valence_band_top_percent": {"S 3p": 34, "C 2p": 32, "N 2p": 29, "O 2p": 1, "H 1s": 1, "Cl 3p": 1, "the rest": 2}, "shares_within_0.3_eV_of_the_conduction_band_bottom_percent": {"C 2p": 72, "N 2p": 10, "O 2p": 7, "S 3p": 6, "the rest": 5}, "shares_of_the_highest_filled_state_percent": {"S 3p": 36, "C 2p": 33, "N 2p": 28, "H 1s": 1, "O 2p": 1, "Cl 3p": 1, "the rest": 1}, "shares_of_the_lowest_empty_state_percent": {"C 2p": 71, "N 2p": 11, "S 3p": 7, "O 2p": 4, "H 1s": 1, "the rest": 5}}, "ground_state": {"method": "r²SCAN+rVV10", "program": "our DFT code", "energy_above_hull_meV_per_atom": 325, "magnetic_order": "none"}, "run_times": {"this_property": ["Our DFT code, r²SCAN+rVV10 single point with density of states (74 atoms, 36 k-points, 252-point k-mesh for the density of states): 7.5 min on 16 vCPUs (Intel Xeon)."]}}